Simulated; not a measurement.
{"material": "amorphous SiO₂/largely crystalline HfO₂ with an oxide layer of 50% Ge and 50% In", "family": "dipole layers between amorphous silica and largely crystalline hafnia", "design": {"dopant": "In", "codopant": "Ge", "share": 50}, "added_cations_1e14_per_cm2": {"Ge": 3.63, "In": 3.63}, "method": "Learned potentials made this structure. NEP89 quenched the two films, and PET-MAD relaxed them, and then, with every mass set to 25 u, melted the middle of the stack at 5000 K, held it at 3200 K for 4.5 ps, cooled it to 1400 K in 9 ps and then to 100 K, and relaxed it. r²SCAN at 500 eV (PAW, Γ point, dipole correction) then relaxed it for up to 12 steps, towards 0.12 eV/Å. Atoms tagged 0 stayed where the potentials put them, and those tagged 2 moved as one body. The undoped stacks' and crystalline oxides' values were calculated beforehand in the DFT code, with the same PAW files. A threshold shift is the vacuum step of a blank, which is the same stack with a layer of HfO₂, less this stack's.", "check_against_measurements": "This method missed its check: for six elements, differences between mean shifts were 0.32 V off, where 0.25 was allowed and predicting no change gives 0.44. That supports a large change's direction, and not its size. The other quantities are unchecked. No measured shift was compared for Ge. No measured shift was compared for In.", "limits": "There is no silicon channel, gate metal or fixed charge, and the layer was put at the interface by hand. The potentials have no explicit long-range electrostatics. PET-MAD's energies favour large dipoles more than r²SCAN's do, so it probably exaggerates differences between layers. The slab's free faces can set its gap. The melt's height is fixed by an assumed volume for each oxide, which the added thickness mostly repeats.", "note": "This is one small glass. Its step scatters from glass to glass by 0.6 to 1.2 V, depending on the layer, so only the mean of many is a prediction. A state's shares are as the DFT code divides it among the atoms, and another division would give other shares.", "zero_of_the_shifts": "The blank only adds HfO₂ to HfO₂, which should shift nothing, yet its vacuum step lies 0.26 ± 0.05 V from that of the stack with no layer, for an unknown cause. So the zero of these shifts is unsure by about that much, and those from the blank were mostly more negative than the measured ones. This layer's mean shift is negative from the blank and positive from the stack with no layer, so the calculation doesn't show which way it moves a threshold.", "threshold_shift_of_all_cells_V": {"mean": -0.031, "standard_error": 0.067, "cells": 126, "mean_from_the_stack_with_no_layer": 0.234}, "r2SCAN": {"vacuum_step_hafnia_less_silica_eV": -1.551, "slab_gap_eV": 2.508, "highest_filled_state_shares": {"O": 0.93, "Si": 0.07, "Hf": 0.0, "Ge": 0.0, "In": 0.0}, "lowest_empty_state_shares": {"O": 0.53, "Si": 0.02, "Hf": 0.03, "Ge": 0.06, "In": 0.36}, "threshold_shift_V": -0.094, "largest_force_left_eV_per_angstrom": 0.047, "dopants": {"Ge": {"effective_coordination_number": 3.96, "oxygen_bond_angstrom": 1.764, "share_of_its_oxygens_on_Si": 0.13, "share_of_its_oxygens_on_Hf": 0.73}, "In": {"effective_coordination_number": 4.31, "oxygen_bond_angstrom": 2.113, "share_of_its_oxygens_on_Si": 0.38, "share_of_its_oxygens_on_Hf": 0.56}}, "Si_O_Si_bridges": 41, "oxygens_on_one_Si": 13, "O_O_bonds": 0}, "structure_from_the_learned_potentials": {"cell_angstrom": [10.5, 10.5, 29.0], "elements": "O Si Si O O Si Si O O Si O O Si O O O O O Si O O O O O O O O O Si O O Si O O O Si Si O O O Si O O O Si O O Si O O Si Si Si O Si O O O O Si O O Si Si Si O Si Si O O O O O O Hf O Hf Hf O O O O Hf Hf O Hf O O O O O O Hf Hf O O Hf Hf O O Hf O O Hf Hf O O O O Hf Hf O O Hf O O Hf O O O O O Hf O O Hf O Hf O Hf O O O O Hf O O O Hf O O O O Hf O Ge Ge O In O O Ge In O In O O O O O In O Ge O O O", "tags": "0111010000010110100011110101010100000000111101111010001110010101110110011122112221212211122212112211221222211112112111221212121112222212112211211111111111111111111111", "positions_angstrom": [[0.079, 10.281, 7.678], [3.188, 1.903, 15.072], [9.213, 3.726, 13.095], [1.199, 3.496, 9.785], [1.404, 2.57, 7.474], [6.483, 3.993, 8.776], [5.028, 10.358, 7.042], [2.867, 2.865, 5.364], [10.083, 4.404, 7.697], [9.795, 4.608, 6.086], [2.537, 8.238, 8.446], [8.66, 5.168, 12.671], [1.362, 2.436, 5.852], [7.932, 7.468, 13.358], [3.317, 9.886, 10.753], [9.0, 10.304, 5.519], [7.961, 2.776, 13.509], [5.268, 10.115, 8.621], [1.043, 3.939, 8.274], [8.203, 4.44, 5.735], [8.617, 9.199, 9.226], [3.685, 6.737, 11.8], [1.351, 1.616, 11.475], [0.38, 8.59, 10.187], [4.459, 1.349, 6.738], [8.95, 9.355, 11.82], [0.972, 0.906, 5.462], [5.491, 8.476, 10.688], [0.024, 10.211, 6.04], [2.42, 4.381, 11.756], [4.045, 9.175, 6.509], [5.19, 2.251, 11.045], [6.815, 3.069, 7.518], [0.403, 8.743, 5.519], [2.076, 5.134, 7.879], [9.358, 0.05, 8.73], [3.682, 5.298, 8.101], [0.218, 3.483, 5.325], [10.279, 6.094, 5.636], [7.656, 1.917, 5.399], [5.167, 7.407, 11.866], [8.744, 6.981, 10.791], [9.812, 3.136, 11.706], [3.632, 2.394, 10.552], [0.621, 7.326, 6.259], [3.891, 5.253, 9.7], [5.424, 2.932, 12.467], [4.86, 9.916, 10.227], [5.577, 0.68, 10.989], [2.228, 7.192, 6.048], [9.269, 8.503, 10.535], [4.264, 2.882, 6.21], [7.805, 0.562, 6.264], [8.265, 0.832, 7.809], [10.175, 1.558, 11.525], [6.123, 3.022, 9.969], [6.664, 5.497, 8.795], [6.435, 10.212, 6.26], [4.238, 3.925, 7.467], [2.858, 5.707, 10.885], [4.31, 6.599, 7.347], [1.593, 6.415, 10.155], [3.308, 7.849, 7.057], [2.185, 2.96, 10.954], [1.189, 7.648, 9.144], [9.74, 0.952, 10.07], [7.058, 3.302, 5.947], [7.906, 6.452, 12.058], [5.169, 8.209, 13.268], [5.545, 3.432, 5.33], [0.199, 7.421, 7.844], [9.839, 0.919, 12.982], [1.761, 8.626, 16.902], [3.686, 7.241, 15.488], [4.313, 3.815, 22.149], [0.431, 3.818, 23.623], [5.588, 9.078, 19.522], [0.572, 8.983, 19.592], [5.728, 5.57, 21.666], [3.198, 5.565, 21.861], [2.872, 0.314, 23.671], [7.671, 0.14, 15.13], [6.976, 2.064, 23.249], [3.716, 5.149, 16.045], [8.45, 5.565, 21.861], [6.977, 9.064, 23.249], [1.255, 0.397, 18.91], [4.766, 7.309, 20.042], [4.848, 2.082, 15.063], [8.122, 7.314, 23.673], [5.682, 3.818, 23.621], [5.725, 2.068, 21.664], [0.547, 3.904, 16.444], [1.728, 9.063, 23.251], [10.128, 3.567, 14.472], [1.577, 5.629, 15.952], [1.727, 5.564, 23.252], [4.314, 7.315, 22.15], [2.807, 1.411, 13.602], [9.867, 7.387, 19.982], [1.727, 2.064, 23.249], [0.431, 0.318, 23.622], [4.568, 3.786, 19.952], [9.564, 3.815, 22.149], [9.563, 7.317, 22.149], [0.43, 7.32, 23.625], [0.476, 2.069, 21.666], [9.819, 9.374, 17.897], [9.385, 0.387, 19.951], [6.108, 3.459, 14.216], [5.196, 5.528, 19.202], [3.2, 9.064, 21.861], [1.241, 3.341, 18.251], [6.021, 0.745, 16.276], [8.123, 0.314, 23.672], [2.546, 0.885, 16.147], [9.041, 1.492, 14.931], [9.651, 3.716, 20.047], [2.872, 7.312, 23.674], [3.199, 2.067, 21.86], [2.22, 8.054, 19.398], [8.449, 9.066, 21.861], [5.571, 2.087, 19.377], [2.873, 3.814, 23.675], [3.563, 6.175, 17.937], [9.563, 0.316, 22.148], [4.746, 0.308, 20.07], [7.384, 4.163, 17.242], [4.91, 9.87, 15.388], [4.312, 0.316, 22.148], [5.68, 0.319, 23.622], [0.478, 5.57, 21.667], [8.449, 2.066, 21.859], [5.68, 7.318, 23.624], [0.913, 0.135, 16.843], [0.477, 9.068, 21.665], [1.25, 8.729, 13.452], [7.238, 2.932, 18.782], [6.978, 5.564, 23.251], [5.728, 9.068, 21.666], [4.549, 8.816, 17.833], [9.612, 7.494, 15.235], [8.123, 3.814, 23.674], [0.304, 2.178, 19.484], [9.415, 4.759, 17.357], [7.978, 6.8, 15.026], [3.098, 7.89, 17.89], [7.154, 5.677, 18.763], [1.383, 7.515, 15.136], [6.617, 7.643, 15.788], [6.949, 0.23, 18.146], [5.12, 8.21, 15.01], [2.363, 10.272, 12.5], [7.243, 2.557, 15.942], [9.569, 9.153, 13.704], [7.573, 5.111, 15.264], [2.623, 3.382, 15.593], [10.33, 10.353, 15.227], [6.321, 6.242, 11.803], [5.345, 4.608, 17.245], [9.169, 5.597, 19.355], [4.877, 1.662, 17.647], [8.391, 9.93, 18.753], [4.871, 4.951, 14.499], [10.177, 1.903, 16.729], [7.496, 8.586, 19.379]]}, "structure_after_r2SCAN": {"cell_angstrom": [10.5, 10.5, 29.0], "elements": "O Si Si O O Si Si O O Si O O Si O O O O O Si O O O O O O O O O Si O O Si O O O Si Si O O O Si O O O Si O O Si O O Si Si Si O Si O O O O Si O O Si Si Si O Si Si O O O O O O Hf O Hf Hf O O O O Hf Hf O Hf O O O O O O Hf Hf O O Hf Hf O O Hf O O Hf Hf O O O O Hf Hf O O Hf O O Hf O O O O O Hf O O Hf O Hf O Hf O O O O Hf O O O Hf O O O O Hf O Ge Ge O In O O Ge In O In O O O O O In O Ge O O O", "tags": "0111010000010110100011110101010100000000111101111010001110010101110110011122112221212211122212112211221222211112112111221212121112222212112211211111111111111111111111", "positions_angstrom": [[0.079, 10.281, 7.678], [3.268, 2.049, 14.958], [9.262, 3.796, 13.001], [1.231, 3.514, 9.783], [1.404, 2.57, 7.474], [6.536, 3.971, 8.8], [5.028, 10.358, 7.042], [2.867, 2.865, 5.364], [10.083, 4.404, 7.697], [9.795, 4.608, 6.086], [2.537, 8.238, 8.446], [8.678, 5.218, 12.577], [1.362, 2.436, 5.852], [7.949, 7.526, 13.268], [3.318, 9.892, 10.71], [9.0, 10.304, 5.519], [8.014, 2.849, 13.426], [5.268, 10.115, 8.621], [1.043, 3.939, 8.274], [8.203, 4.44, 5.735], [8.609, 9.206, 9.202], [3.682, 6.753, 11.8], [1.373, 1.633, 11.432], [0.384, 8.602, 10.172], [4.459, 1.349, 6.738], [8.957, 9.395, 11.773], [0.972, 0.906, 5.462], [5.488, 8.468, 10.643], [0.024, 10.211, 6.04], [2.442, 4.392, 11.759], [4.045, 9.175, 6.509], [5.214, 2.244, 11.03], [6.815, 3.069, 7.518], [0.403, 8.743, 5.519], [2.076, 5.134, 7.879], [9.358, 0.05, 8.73], [3.682, 5.298, 8.101], [0.218, 3.483, 5.325], [10.279, 6.094, 5.636], [7.656, 1.917, 5.399], [5.162, 7.426, 11.838], [8.727, 7.011, 10.722], [9.847, 3.186, 11.618], [3.664, 2.412, 10.526], [0.621, 7.326, 6.259], [3.896, 5.263, 9.699], [5.461, 2.996, 12.412], [4.865, 9.917, 10.212], [5.565, 0.663, 11.026], [2.228, 7.192, 6.048], [9.272, 8.52, 10.502], [4.264, 2.882, 6.21], [7.805, 0.562, 6.264], [8.265, 0.832, 7.809], [10.2, 1.605, 11.463], [6.18, 2.945, 9.943], [6.724, 5.47, 8.874], [6.435, 10.212, 6.26], [4.238, 3.925, 7.467], [2.867, 5.719, 10.879], [4.31, 6.599, 7.347], [1.591, 6.425, 10.163], [3.308, 7.849, 7.057], [2.223, 2.979, 10.943], [1.189, 7.651, 9.139], [9.756, 0.977, 10.034], [7.058, 3.302, 5.947], [7.895, 6.493, 11.99], [5.178, 8.286, 13.201], [5.545, 3.432, 5.33], [0.199, 7.421, 7.844], [9.85, 0.986, 12.92], [1.844, 8.782, 16.81], [3.754, 7.389, 15.447], [4.473, 4.021, 22.033], [0.591, 4.024, 23.508], [5.718, 9.273, 19.406], [0.711, 9.16, 19.486], [5.888, 5.776, 21.55], [3.358, 5.771, 21.745], [3.032, 0.52, 23.556], [7.729, 0.25, 15.097], [7.136, 2.27, 23.134], [3.805, 5.287, 15.957], [8.61, 5.772, 21.746], [7.137, 9.27, 23.134], [1.358, 0.581, 18.79], [4.907, 7.507, 19.926], [4.92, 2.221, 14.978], [8.282, 7.52, 23.557], [5.842, 4.024, 23.506], [5.885, 2.274, 21.548], [0.628, 4.036, 16.329], [1.888, 9.269, 23.135], [10.191, 3.668, 14.361], [1.652, 5.762, 15.862], [1.887, 5.77, 23.136], [4.474, 7.521, 22.035], [2.901, 1.551, 13.481], [10.016, 7.568, 19.861], [1.887, 2.27, 23.134], [0.591, 0.524, 23.507], [4.697, 3.984, 19.848], [9.724, 4.021, 22.034], [9.723, 7.523, 22.034], [0.59, 7.526, 23.51], [0.636, 2.275, 21.55], [9.928, 9.55, 17.802], [9.485, 0.597, 19.833], [6.174, 3.584, 14.122], [5.303, 5.722, 19.092], [3.36, 9.27, 21.746], [1.358, 3.496, 18.121], [6.072, 0.883, 16.2], [8.282, 0.52, 23.556], [2.636, 1.015, 16.017], [9.086, 1.599, 14.87], [9.79, 3.918, 19.93], [3.032, 7.518, 23.558], [3.359, 2.273, 21.744], [2.375, 8.271, 19.291], [8.609, 9.272, 21.746], [5.671, 2.273, 19.268], [3.033, 4.02, 23.559], [3.651, 6.345, 17.85], [9.723, 0.522, 22.032], [4.867, 0.497, 19.958], [7.472, 4.312, 17.144], [4.974, 10.022, 15.251], [4.472, 0.522, 22.033], [5.84, 0.525, 23.506], [0.638, 5.776, 21.551], [8.609, 2.272, 21.744], [5.84, 7.524, 23.509], [1.003, 0.29, 16.737], [0.637, 9.274, 21.55], [1.307, 8.832, 13.391], [7.361, 3.07, 18.664], [7.138, 5.77, 23.135], [5.888, 9.274, 21.551], [4.677, 8.997, 17.712], [9.658, 7.611, 15.144], [8.283, 4.02, 23.558], [0.419, 2.363, 19.376], [9.511, 4.906, 17.246], [8.025, 6.92, 14.938], [3.219, 8.065, 17.764], [7.264, 5.839, 18.644], [1.427, 7.637, 15.074], [6.667, 7.753, 15.709], [7.034, 0.383, 18.062], [5.181, 8.352, 14.939], [2.433, 10.356, 12.461], [7.3, 2.688, 15.853], [9.635, 9.264, 13.633], [7.649, 5.227, 15.169], [2.699, 3.519, 15.481], [10.388, 10.464, 15.154], [6.308, 6.255, 11.79], [5.437, 4.77, 17.158], [9.271, 5.791, 19.236], [4.952, 1.843, 17.555], [8.502, 10.106, 18.658], [4.949, 5.086, 14.417], [10.262, 2.043, 16.623], [7.624, 8.75, 19.281]]}, "run_times": ["melt and quench of 2 cells with the learned potential PET-MAD, 64 runs (166 atoms): 2,093 to 8,731 s each on 4 vCPUs (AMD EPYC, Intel Xeon).", "r²SCAN relaxation, 128 runs (166 atoms): 123 to 1,197 s each on 16 vCPUs (AMD EPYC, Intel Xeon).", "HSE06 single point, 4 runs (166 atoms): 577 to 977 s each on 16 vCPUs (AMD EPYC, Intel Xeon)."]}